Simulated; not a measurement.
{"material": "Pm-3m TiRe(110) on C2/c Cu₆Sn₅(001)", "family": "joints between two conductors", "design": {"substrate": "Cu6Sn5", "film": "TiRe", "fit": 1}, "method": "One abrupt interface between two stoichiometric slabs in vacuum, at 0 K, with the film strained to the substrate. Indices are on the axes of each space group's standard setting. Each crystal was relaxed beforehand in r²SCAN+rVV10 in VASP. The learned potential PET-MAD ranked its faces and endings, and with D3 chose the arrangement, and but for magnetic metals and some other magnets set the film's thinning and inner displacements and each slab's far face, which DFT holds as they are. r²SCAN+rVV10 in our DFT code (PAW, 480 eV, dipole correction) relaxed up to 6 Å on each side of the interface, and the same atoms of each slab alone, for up to three pairs of endings. The values are those of the pair with the highest work of separation less the cost of its two cuts, which is the potential's less what the bare slabs gain in DFT.", "check_against_measurements": {"summary": "The works were compared with published values for 30 pairs. The 6 pairs of solid elements, whose values rest on estimated surface energies, were 0.27 J/m² off (root mean square), but the 24 of a metal on a carbide, nitride or boride, mostly measured as liquid drops and then raised by 28% (the median by which the solid metals' calculated surface energies exceed their liquids' measured surface tensions), were 1.3 J/m² too high on average, and their differences hardly beat predicting none (1.15 against 1.26 J/m²). The work functions of 41 faces, nearly all of elements, were 0.31 eV off, and 0.11 eV too low on average. Works between other compounds, and the distance, are unchecked. About a fifth of the library was added after this comparison: most of its magnets, ordered alloys and semimetals, every crystal of over 24 atoms, and those with Pr, Nd or a noble gas.", "properties": {"work of separation": {"bar": "missed, with an error in a change of 1.18 J/m², against a bar of 0.45 and 1.44 for predicting no change", "least_change_taken_as_resolved": "1.45 J/m²"}, "contact potential": {"bar": "missed, with an error in a change of 0.41 eV, against a bar of 0.30 and 0.82 for predicting no change", "least_change_taken_as_resolved": "0.45 eV"}}}, "warnings": ["Nothing tests how far the two crystals would react in time, or whether this interface could be grown. Other faces, endings or oxygen contents can give very different values."], "caution": "Some of these results are doubtful; see the notes after them.", "substrate": {"formula": "Cu6Sn5", "space_group": "C2/c", "lattice_lengths_A": [10.944, 7.237, 9.824], "face": "(001)", "cells_in_the_ending": 1, "outer_planes_before_relaxing": "Cu, Sn at 0.3 Å, Cu at 0.9 Å, CuSn at 1.4 Å", "on_the_relaxed_bare_face": "each element's outermost atom lies at a depth of 0.0 Å for Sn and 0.2 Å for Cu", "bare_work_function_eV": 4.38}, "film": {"formula": "TiRe", "space_group": "Pm-3m", "lattice_lengths_A": [3.097, 3.097, 3.097], "face": "(110)", "cells_in_the_ending": 1, "outer_planes_before_relaxing": "TiRe, TiRe at 2.2 Å", "on_the_relaxed_bare_face": "each element's outermost atom lies at a depth of 0.0 Å for Re and 0.0 Å for Ti", "note": "The lattice lengths are the unstrained crystal's, and the bare levels the strained film's.", "bare_work_function_eV": 4.83}, "fit": "6 cells of TiRe(110) on 2 of Cu₆Sn₅(001), with [1-12] along [010], in 79.2 Å² and 138 atoms; the film is strained by +2.0% and −4.6% in the plane and +1.7% along its normal", "values": {"work_of_separation_J_per_m2": 3.24, "shortest_distance_across_A": 2.5, "contact_potential_eV": 0.45}, "standard_errors": {"work_of_separation_J_per_m2": 0.02, "contact_potential_eV": 0.03, "shortest_distance_across_A": 0.01}, "definitions": {"work_of_separation_J_per_m2": "The energy to part the interface into two relaxed slabs, with the film still strained.", "shortest_distance_across_A": "The shortest distance between an atom of the substrate and one of the film.", "contact_potential_eV": "The film's work function less the substrate's, on the bare faces that join.", "standard_errors": "Rough allowances for tied endings, a field in a slab, charge in r²SCAN's bands or a semimetal's gap on the k-mesh. They aren't statistical, and leave out the method's own error."}, "search": ["the learned potential PET-MAD, with D3's dispersion, relaxed 48 placings of 3 pairs of endings, and has a work of separation of 3.75 J/m² for this one", "Cu₆Sn₅ ends, before relaxing and in one cell of its face, in Cu, Sn at 0.3 Å, Cu at 0.9 Å, CuSn at 1.4 Å", "TiRe ends, before relaxing and in one cell of its face, in TiRe, TiRe at 2.2 Å"], "other_endings": ["in the same DFT with Cu₆Sn₅ ending in Cu, CuSn at 0.9 Å, Sn at 1.3 Å, Cu at 2.1 Å, which ranks 0.09 J/m² behind: contact potential +0.39 eV and work of separation 3.19 J/m², with a bare work function of 4.44 eV for Cu₆Sn₅ and Re–Cu nearest across (its joined cell's furthest atom, of Cu, moved 2.06 Å; less sure, for a rearranged joined cell and a rearranged bare slab)", "in the same DFT with Cu₆Sn₅ ending in CuSn, Sn at 0.6 Å, Cu at 1.3 Å, Sn at 1.7 Å, which ranks 0.32 J/m² behind: contact potential +0.31 eV and work of separation 2.93 J/m², with a bare work function of 4.53 eV for Cu₆Sn₅ and Re–Cu nearest across (its joined cell's furthest atom, of Sn, moved 0.87 Å)", "another pair of endings ties with the first, in this ranking or in the potential's alone, so its values could have come first"], "bonding": "shortest distance across 2.50 Å (Re–Cu, the film's atom first); contacts within 1.17 times their covalent radii and 0.7 Å of both atoms' shortest: Re–Cu 16.4 per nm² at 2.50–3.22 Å, Ti–Cu 16.4 per nm² at 2.54–3.22 Å, Re–Sn 8.8 per nm² at 2.66–3.09 Å, Ti–Sn 7.6 per nm² at 2.87–3.12 Å", "structure": {"cell_A": [[-3.992, 6.036, 0.0], [-9.128, -6.036, 0.0], [0.0, 0.0, 40.32]], "symbols": "Sn Cu Sn Cu Sn Cu Cu Sn Cu Sn Cu Sn Cu Sn Cu Sn Cu Cu Sn Cu Sn Cu Sn Cu Sn Cu Sn Cu Cu Sn Cu Sn Cu Sn Cu Sn Cu Sn Cu Cu Sn Cu Sn Cu Sn Cu Sn Cu Sn Cu Cu Sn Cu Sn Cu Sn Cu Sn Cu Sn Cu Cu Sn Cu Sn Cu Ti Re Ti Re Ti Re Ti Re Ti Re Ti Re Ti Re Ti Re Ti Re Ti Re Ti Re Ti Re Ti Re Ti Re Ti Re Ti Re Ti Re Ti Re Ti Re Ti Re Ti Re Ti Re Ti Re Ti Re Ti Re Ti Re Ti Re Ti Re Ti Re Ti Re Ti Re Ti Re Ti Re Ti Re Ti Re Ti Re", "substrate_atoms": 66, "positions_from_the_learned_potential_A": [[-7.54, -2.24, 7.02], [-4.71, 1.24, 7.48], [-10.89, -1.47, 7.39], [-6.66, -0.07, 8.28], [-2.3, 1.53, 8.4], [-8.73, -1.16, 9.21], [-4.38, 0.04, 9.66], [-8.46, -3.82, 9.62], [-10.7, -2.48, 10.06], [-3.92, 4.69, 10.63], [-3.43, 2.07, 10.94], [-9.51, -0.52, 11.76], [-5.34, 0.81, 12.01], [-10.27, -3.86, 12.29], [-7.22, -0.47, 13.06], [-4.18, 2.92, 13.39], [-9.12, -1.91, 13.98], [-8.86, -4.45, 14.43], [-11.41, -0.59, 14.43], [-1.96, 2.83, 14.89], [-1.85, 0.19, 15.5], [-4.04, 1.72, 15.8], [-9.13, -3.03, 16.75], [-5.86, 0.3, 16.88], [-3.1, 3.86, 17.39], [-7.88, -1.01, 17.82], [-3.64, 0.98, 18.33], [-9.99, -1.46, 20.1], [-12.51, -0.51, 19.96], [-9.74, -4.23, 19.76], [-3.03, 3.01, 20.0], [-7.09, -2.5, 19.92], [-5.26, 1.71, 20.23], [-4.97, 3.8, 7.02], [-7.28, -4.79, 7.48], [-4.33, -1.47, 7.39], [-4.1, 5.97, 8.28], [-8.86, 1.53, 8.4], [-2.17, -1.16, 9.21], [-10.94, 0.04, 9.66], [-5.89, 2.22, 9.62], [-4.14, -2.48, 10.06], [-6.49, -1.35, 10.63], [-9.99, 2.07, 10.94], [-2.95, -0.52, 11.76], [-7.9, -5.23, 12.01], [-7.71, 2.18, 12.29], [-4.65, 5.57, 13.06], [-6.75, -3.11, 13.39], [-6.55, 4.13, 13.98], [-6.29, 1.59, 14.43], [-4.85, -0.59, 14.43], [-8.52, 2.83, 14.89], [-8.27, 0.15, 15.51], [-10.58, 1.66, 15.76], [-6.18, 3.06, 16.57], [-8.56, -5.65, 16.65], [-5.69, -2.41, 17.23], [-1.27, -0.37, 18.01], [-10.29, 0.17, 17.91], [-3.51, -1.61, 18.18], [-4.75, -0.71, 20.12], [-7.57, 0.5, 19.88], [-8.33, 2.93, 20.11], [-5.84, 4.26, 20.07], [-10.38, 1.03, 20.24], [-7.6, 0.15, 33.3], [-9.88, -1.36, 33.23], [-8.46, -1.86, 31.07], [-9.03, 0.65, 31.14], [-7.6, 0.15, 28.9], [-9.88, -1.36, 28.89], [-8.46, -1.86, 26.68], [-9.03, 0.66, 26.68], [-7.6, 0.16, 24.48], [-9.89, -1.35, 24.46], [-8.48, -1.83, 22.32], [-9.01, 0.67, 22.3], [-3.03, 3.17, 33.3], [-5.32, 1.66, 33.23], [-3.89, 1.16, 31.07], [-4.46, 3.67, 31.14], [-3.04, 3.17, 28.9], [-5.32, 1.66, 28.89], [-3.89, 1.16, 26.67], [-4.46, 3.68, 26.68], [-3.03, 3.17, 24.47], [-5.3, 1.66, 24.43], [-3.84, 1.13, 22.27], [-4.37, 3.64, 22.22], [-10.45, 1.16, 33.3], [-12.73, -0.35, 33.23], [-11.31, -0.86, 31.07], [-7.89, -4.38, 31.14], [-10.45, 1.16, 28.9], [-12.73, -0.35, 28.89], [-11.31, -0.85, 26.68], [-7.89, -4.38, 26.68], [-10.47, 1.16, 24.48], [-12.74, -0.35, 24.43], [-11.3, -0.83, 22.27], [-7.94, -4.36, 22.17], [-5.89, 4.18, 33.3], [-8.17, 2.66, 33.23], [-6.74, 2.16, 31.07], [-3.32, -1.36, 31.14], [-5.89, 4.18, 28.9], [-8.17, 2.67, 28.89], [-6.74, 2.17, 26.68], [-3.32, -1.36, 26.68], [-5.88, 4.17, 24.47], [-8.17, 2.67, 24.47], [-6.75, 2.19, 22.3], [-3.38, -1.36, 22.3], [-9.31, -3.87, 33.3], [-2.47, 0.65, 33.23], [-1.04, 0.15, 31.07], [-10.74, -3.37, 31.14], [-9.31, -3.87, 28.9], [-2.47, 0.65, 28.89], [-1.04, 0.15, 26.67], [-10.74, -3.37, 26.68], [-9.32, -3.87, 24.46], [-2.46, 0.65, 24.44], [-1.03, 0.13, 22.27], [-10.74, -3.35, 22.2], [-4.75, -0.85, 33.3], [-7.03, -2.37, 33.23], [-5.6, -2.87, 31.07], [-6.17, -0.35, 31.14], [-4.75, -0.85, 28.9], [-7.03, -2.36, 28.89], [-5.61, -2.86, 26.68], [-6.18, -0.35, 26.69], [-4.76, -0.84, 24.49], [-7.05, -2.36, 24.45], [-5.65, -2.87, 22.35], [-6.18, -0.34, 22.2]], "relaxed_positions_A": [[-7.54, -2.24, 7.02], [-4.71, 1.24, 7.48], [-10.89, -1.47, 7.39], [-6.66, -0.07, 8.28], [-2.3, 1.53, 8.4], [-8.73, -1.16, 9.21], [-4.38, 0.04, 9.66], [-8.46, -3.82, 9.62], [-10.7, -2.48, 10.06], [-3.92, 4.69, 10.63], [-3.43, 2.07, 10.94], [-9.51, -0.52, 11.76], [-5.34, 0.81, 12.01], [-10.27, -3.86, 12.29], [-7.22, -0.47, 13.06], [-4.18, 2.92, 13.39], [-9.12, -1.91, 13.98], [-8.86, -4.45, 14.43], [-11.41, -0.59, 14.43], [-1.96, 2.83, 14.89], [-1.83, 0.19, 15.48], [-4.02, 1.71, 15.78], [-9.08, -3.02, 16.67], [-5.92, 0.36, 16.79], [-3.1, 3.84, 17.38], [-7.9, -1.0, 17.8], [-3.64, 0.86, 18.3], [-10.03, -1.49, 20.14], [-12.5, -0.56, 19.99], [-9.71, -4.27, 19.77], [-3.0, 2.94, 19.99], [-7.06, -2.49, 19.94], [-5.18, 1.65, 20.26], [-4.97, 3.8, 7.02], [-7.28, -4.79, 7.48], [-4.33, -1.47, 7.39], [-4.1, 5.97, 8.28], [-8.86, 1.53, 8.4], [-2.17, -1.16, 9.21], [-10.94, 0.04, 9.66], [-5.89, 2.22, 9.62], [-4.14, -2.48, 10.06], [-6.49, -1.35, 10.63], [-9.99, 2.07, 10.94], [-2.95, -0.52, 11.76], [-7.9, -5.23, 12.01], [-7.71, 2.18, 12.29], [-4.65, 5.57, 13.06], [-6.75, -3.11, 13.39], [-6.55, 4.13, 13.98], [-6.29, 1.59, 14.43], [-4.85, -0.59, 14.43], [-8.52, 2.83, 14.89], [-8.33, 0.17, 15.46], [-10.58, 1.67, 15.79], [-6.15, 3.09, 16.54], [-8.56, -5.65, 16.69], [-5.71, -2.29, 17.17], [-1.29, -0.54, 17.96], [-10.29, 0.17, 17.96], [-3.52, -1.77, 18.29], [-4.73, -0.77, 20.18], [-7.5, 0.49, 19.87], [-8.34, 2.87, 20.21], [-5.81, 4.19, 20.13], [-10.41, 1.05, 20.3], [-7.58, 0.14, 33.36], [-9.87, -1.37, 33.29], [-8.44, -1.87, 31.13], [-9.01, 0.65, 31.2], [-7.59, 0.14, 28.96], [-9.87, -1.37, 28.95], [-8.44, -1.87, 26.74], [-9.01, 0.65, 26.75], [-7.58, 0.15, 24.54], [-9.88, -1.36, 24.52], [-8.48, -1.85, 22.38], [-8.97, 0.65, 22.31], [-3.02, 3.16, 33.36], [-5.3, 1.65, 33.29], [-3.88, 1.15, 31.13], [-4.45, 3.66, 31.2], [-3.02, 3.16, 28.96], [-5.3, 1.65, 28.95], [-3.88, 1.15, 26.73], [-4.44, 3.67, 26.74], [-3.01, 3.16, 24.52], [-5.29, 1.65, 24.49], [-3.81, 1.1, 22.33], [-4.31, 3.62, 22.26], [-10.43, 1.15, 33.36], [-12.72, -0.36, 33.29], [-11.29, -0.86, 31.13], [-7.87, -4.38, 31.2], [-10.44, 1.15, 28.96], [-12.72, -0.36, 28.95], [-11.3, -0.86, 26.73], [-7.88, -4.38, 26.74], [-10.45, 1.15, 24.54], [-12.73, -0.36, 24.49], [-11.27, -0.8, 22.34], [-7.96, -4.36, 22.24], [-5.87, 4.17, 33.36], [-8.15, 2.66, 33.29], [-6.73, 2.15, 31.13], [-3.31, -1.37, 31.2], [-5.87, 4.17, 28.96], [-8.15, 2.66, 28.95], [-6.72, 2.16, 26.74], [-3.3, -1.37, 26.75], [-5.86, 4.17, 24.53], [-8.15, 2.66, 24.53], [-6.7, 2.18, 22.35], [-3.37, -1.37, 22.34], [-9.29, -3.88, 33.36], [-2.45, 0.64, 33.29], [-1.02, 0.14, 31.13], [-10.72, -3.38, 31.2], [-9.3, -3.88, 28.96], [-2.45, 0.65, 28.95], [-1.02, 0.15, 26.74], [-10.72, -3.38, 26.74], [-9.31, -3.88, 24.52], [-2.44, 0.64, 24.5], [-1.03, 0.12, 22.31], [-10.74, -3.35, 22.21], [-4.73, -0.86, 33.36], [-7.01, -2.37, 33.29], [-5.59, -2.88, 31.13], [-6.16, -0.36, 31.2], [-4.73, -0.86, 28.96], [-7.01, -2.37, 28.95], [-5.59, -2.88, 26.74], [-6.16, -0.35, 26.75], [-4.74, -0.86, 24.54], [-7.03, -2.37, 24.52], [-5.65, -2.9, 22.41], [-6.17, -0.36, 22.23]], "largest_force_eV_per_A": 0.032}, "notes_on_the_results": {"warnings": ["The joined cell has rearranged, moving an atom of Cu in Cu₆Sn₅ by 1.4 Å, and another search could end elsewhere.", "Alone, the slab of Cu₆Sn₅ has rearranged, moving an atom of Cu by 2.9 Å. Its bare levels are that slab's, and the work is measured against it."]}, "run_times": ["structure search with the learned potential PET-MAD and D3 (138 atoms): 373 s on 16 vCPUs (AMD EPYC).", "r²SCAN+rVV10 relaxation of a slab in our DFT code, 7 runs (66 to 138 atoms): 54 to 524 s each on 16 vCPUs (AMD EPYC).", "r²SCAN+rVV10 single point of a slab in our DFT code, 3 runs (138 atoms): 354 to 418 s each on 60 vCPUs (AMD EPYC, Intel Xeon).", "r²SCAN+rVV10 single point of a slab in our DFT code, 4 runs (66 to 72 atoms): 117 to 171 s each on 16 vCPUs (AMD EPYC)."]}